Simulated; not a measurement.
{"formula": "KNaPt(CN)4·3H2O", "space_group": "Cc", "property": "orbital make-up of the electronic states", "method": {"name": "r²SCAN+rVV10, with Löwdin's projections of the states", "program": "our DFT code", "known_error": "In our tests on 61 crystals, our DFT code and VASP agreed within 0.05 eV on a centre and 1 point on a share nine times in ten, but another choice of orbitals often changes a share by 10 to 60% of itself, and typically moves a centre by 0.1 eV, or by 0.3 for an early metal's d and 0.7 for a metal's p."}, "notes": ["Our DFT code projects the states on free atoms' orbitals, made orthogonal by Löwdin's method, and our own script averages over energy, so counts and shares are approximate.", "A shell's centre is the mean energy of the middle 80% of its filled states, over all its element's atoms, and its marks are the means around their 10% and 90% points. Its count includes its share of the bonds, so a formally empty shell has one too.", "What a shell has below the lowest energy that is counted, as in the 2s bands of N, O and F, is left out, so its count can be short.", "Energies are from the valence-band top, and states are counted down to −12 eV, or −17 for K 3p. A shell may have gaps between its marks, so its centre is a mean and needn't be a level. Weight in a distant band can pull a mark far out, and the centre too.", "The shares of the highest filled and the lowest empty state are means over any states that are degenerate with them. Those within 0.3 eV can differ, since a flatter band nearby can outweigh that state.", "The rest of the states lies in shells that aren't named, such as most elements' outer s, or in no orbital, as between the atoms. Most metals' empty p shells aren't projected on, so their neighbours' counts and shares take in part of that weight.", "These states are calculated without spin–orbit coupling, which would split Pt 5d.", "The remaining notes are on the crystal's structure and ground state.", "In our tests on compounds of Rh, Ir, Pd, Pt or Au with oxygen or a halogen, the gap in r²SCAN+rVV10 was typically 30 to 50% narrower than HSE06's, which may itself be too wide.", "With spin–orbit coupling a gap in r²SCAN+rVV10 is usually too narrow, so it needn't be nearer the real one than the gap without."], "caution": "The crystal's structure or ground state is in some doubt; see the notes after the results.", "values": {"filled_shells": {"K 3p": {"electrons_per_atom": 6.0, "centre_eV": -13.05, "lower_mark_eV": -13.1, "upper_mark_eV": -13.0}, "Pt 5d": {"electrons_per_atom": 8.5, "centre_eV": -4.09, "lower_mark_eV": -8.6, "upper_mark_eV": -2.0}, "C 2p": {"electrons_per_atom": 2.5, "centre_eV": -4.96, "lower_mark_eV": -8.6, "upper_mark_eV": -3.4}, "O 2p": {"electrons_per_atom": 5.0, "centre_eV": -5.43, "lower_mark_eV": -9.1, "upper_mark_eV": -3.2}, "N 2p": {"electrons_per_atom": 3.7, "centre_eV": -4.22, "lower_mark_eV": -6.3, "upper_mark_eV": -2.7}, "H 1s": {"electrons_per_atom": 0.4, "centre_eV": -8.64, "lower_mark_eV": -9.3, "upper_mark_eV": -5.8}}, "shares_within_0.3_eV_of_the_valence_band_top_percent": {"Pt 5d": 73, "C 2p": 5, "N 2p": 3, "the rest": 18}, "shares_within_0.3_eV_of_the_conduction_band_bottom_percent": {"N 2p": 39, "C 2p": 32, "Pt 5d": 3, "H 1s": 1, "O 2p": 1, "the rest": 24}, "shares_of_the_highest_filled_state_percent": {"Pt 5d": 76, "C 2p": 5, "N 2p": 1, "the rest": 17}, "shares_of_the_lowest_empty_state_percent": {"N 2p": 41, "C 2p": 32, "H 1s": 1, "O 2p": 1, "the rest": 24}}, "structure": {"cell": {"a": 12.729, "b": 13.58, "c": 6.257, "beta": 113.92}, "sites": [["K", "4a", 0.0077, 0.2441, -0.0006], ["Na", "4a", 0.2371, 0.4073, 0.4663], ["Pt", "4a", 0.2763, 0.0032, 0.4937], ["C", "4a", 0.114, 0.0399, 0.8462], ["C", "4a", 0.2293, 0.1433, 0.4548], ["C", "4a", 0.3261, 0.1359, 0.0238], ["C", "4a", 0.4388, 0.0453, 0.6524], ["O", "4a", 0.1278, 0.3319, 0.7497], ["O", "4a", 0.2782, 0.4348, 0.1378], ["O", "4a", 0.412, 0.3548, 0.7601], ["N", "4a", 0.0188, 0.0661, 0.7641], ["N", "4a", 0.0335, 0.4291, 0.2503], ["N", "4a", 0.2047, 0.2263, 0.4321], ["N", "4a", 0.3569, 0.2171, 0.0351], ["H", "4a", 0.0677, 0.3678, 0.6269], ["H", "4a", 0.1509, 0.2806, 0.6688], ["H", "4a", 0.235, 0.3915, 0.0067], ["H", "4a", 0.3591, 0.4268, 0.1667], ["H", "4a", 0.3964, 0.3082, 0.8634], ["H", "4a", 0.4608, 0.4042, 0.8647]], "relaxed_in": "r²SCAN+rVV10", "starting_structure": "a measured one from the Crystallography Open Database"}, "ground_state": {"method": "r²SCAN+rVV10", "program": "our DFT code", "energy_above_hull_meV_per_atom": 133, "magnetic_order": "none"}, "notes_on_the_results": {"notes": ["The highest energy at which K 3p holds most of the states is −12.96 eV, and the next band begins 2.70 eV above that.", "The remaining notes are on the crystal's structure and ground state.", "Its volume ends 6% smaller than in the measured structure from which it began."]}, "run_times": {"this_property": ["Our DFT code, r²SCAN+rVV10 single point with density of states (40 atoms, 45 k-points, 490-point k-mesh for the density of states): 2.7 min on 16 vCPUs (AMD EPYC)."]}}